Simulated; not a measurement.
{"formula": "BiO(NO3)", "space_group": "Pcca", "property": "point defect", "of": {"defect": "O vacancy", "site": ["O", "4d", 0.25, 0, 0.0141]}, "method": {"name": "r²SCAN+rVV10 supercell at one k-point, searched from several starting structures in PBEsol, corrected for its size, and set against HSE06's band edges", "program": "VASP 6.6.1, with our DFT code for the band edges and the permittivity, and pydefect 0.10.1 for the correction", "known_error": "Seven anion vacancies' levels were 0.6 eV from measured ones on average; formation energies were 0.5 eV off for Schottky and Frenkel pairs, nearly all in halides, and a like calculation of neutral oxygen vacancies was 0.8 eV off."}, "notes": ["In such a compound of Bi, HSE06's gap may be too wide as well as too narrow, and the levels' depths err with it. The edges' error also passes into the formation energies of charged states, and of those with a shallow or localised carrier.", "The remaining notes are on the crystal's structure and ground state.", "Without spin–orbit coupling, a wide gap in r²SCAN+rVV10 of an oxide of Bi is typically within about 10% of the measured edge of absorption.", "With spin–orbit coupling a gap in r²SCAN+rVV10 is usually too narrow, so it needn't be nearer the real one than the gap without."], "caution": "Some of these results are doubtful; see the notes after them.", "values": {"host_band_gap_eV": 4.09, "stable_charges": [2, 0], "further_charges_may_be_stable": true, "transition_levels": [{"charges": "+2/0", "above_valence_band_eV": 2.62, "below_conduction_band_eV": 1.47}], "formation_energy_with_fermi_level_at_valence_band_top_eV": {"+2": -1.13, "+1": 1.6, "0": 4.12}, "formation_energy_with_fermi_level_in_mid_gap_eV": 2.97, "growth_for_these_energies": {"chemical_potentials_from_elements_at_0_K_eV": {"O": -0.15}, "in_equilibrium_with": ["N₂ gas at 1000 K and 1 bar", "solid Bi₅O₇(NO₃) from the Materials Project"]}, "capture_of_a_carrier": {"charge_before": 0, "captures": "hole", "zero_phonon_line_eV": 2.52, "relaxation_energy_eV": 0.82, "mean_phonon_energy_meV": 43, "huang_rhys_factor": 19.1, "classical_barrier_to_nonradiative_capture_eV": 0.89, "emission_peak_if_radiative_eV": 1.71, "emission_width_at_300_K_eV": 0.53}}, "structure": {"cell": {"a": 5.63, "b": 9.223, "c": 5.646}, "sites": [["Bi", "4c", 0, 0.1321, 0.25], ["N", "4c", 0, 0.6366, 0.25], ["O", "4c", 0, 0.5067, 0.25], ["O", "4d", 0.25, 0, 0.0141], ["O", "8f", 0.1351, 0.2896, 0.8878]], "relaxed_in": "r²SCAN+rVV10", "starting_structure": "a guess, made by putting other elements into another crystal's structure, and relaxing or resizing it with learned potentials"}, "ground_state": {"method": "r²SCAN+rVV10", "program": "our DFT code", "energy_above_hull_meV_per_atom": 0, "magnetic_order": "none"}, "notes_on_the_results": {"notes": ["Charges from +2 to 0 were calculated, in a supercell of 96 atoms whose images lie 11.3 Å apart. There, at one mean-value k-point, away from Γ, VASP relaxed nine defect structures with PBEsol, and then, with r²SCAN+rVV10, the best at each charge that the defect held. A relaxation stops, often at its first step in the second functional, once it is predicted to gain under 4 meV more in the first or 8 meV in the second, and that gain is counted. One that runs out of steps may have up to 50 meV left. The size correction (after Kumagai and Oba) uses a static permittivity of 11 to 44 by axis. Of two sites it is on the one that is lowest at a charge of +2, by 0.58 eV in PBEsol. Its other charges were started only there, and on another site its levels may differ.", "Aligned by the mean electrostatic potential, HSE06's valence-band top lies 0.66 eV below r²SCAN+rVV10's, and its conduction-band bottom 0.40 eV above r²SCAN+rVV10's, whose gap is 3.03 eV with the supercell's settings. These values leave out spin–orbit coupling, which narrows the ground state's gap by 0.60 eV. Unless it is said below, a deep level stays put while those edges move, so its depth changes by that edge's shift.", "The level (+2/0) takes more than one electron at once (negative U), and there the charge +1 lies 0.10 eV higher.", "At a charge of +2, its 4 nearest Bi (at first 2.29 to 2.39 Å away) move about 0.25 Å outwards. At a charge of 0, its 4 nearest Bi (at first 2.29 to 2.39 Å away) move by up to 0.1 Å outwards and 0.1 Å inwards.", "By these energies the crystal can't form from N₂ and O₂ at 1000 K and 1 bar (−1.03 eV for N and −1.10 eV for O), so the growth that needs the least of those gases is taken, whether or not it is the best.", "At a charge of 0 the defect can capture a hole from the valence-band top, which frees 2.52 eV. The atoms then move, by 4.2 amu^½ Å in mass-weighted distance, and give 0.82 eV to phonons, so the emission peaks at 1.71 eV. Of that relaxation, 0.33 eV is the correction for the cell's size, mostly for the ions' polarisation beyond it. The motion and its forces are only those within the cell. By the forces that set off that motion, the phonons' mean energy is 43 meV, and so the Huang–Rhys factor is 19. That makes the band 0.44 eV wide at half its height in the cold, and 0.53 eV at 300 K. The two states' parabolas cross 0.89 eV up, which is the classical barrier to capture without light. Any error in HSE06's gap passes into these energies. This capture is at the level (+1/0), 2.52 eV above the valence-band top and 1.57 eV below the conduction-band bottom. That isn't among the levels above, since the state at a charge of +1 misses being stable by 0.10 eV where it comes nearest. In that state, with one unpaired electron and 44% of the atoms' spin on two Bi, its 4 nearest Bi (at first 2.29 to 2.39 Å away) move about 0.1 Å outwards. Stiff modes rule the phonons' mean energy, so the Huang–Rhys factor is a lower bound. The hole is taken from its band's edge, though by this method it first traps itself in this crystal, by 0.80 eV, which would lower the zero-phonon line by as much. In our tests in GaN, this method's emission peaks were 0.15 to 0.9 eV too low.", "It didn't settle on every site, so a lower one may have been missed. No run was made at a negative charge, since the search stops where PBEsol shows no level of the defect's own for more electrons, so such a state isn't ruled out.", "With the Fermi level less than 0.56 eV above the valence-band top its energy is below zero, so it would form until it had pushed the Fermi level back."]}, "run_times": {"this_property": ["Our DFT code, r²SCAN single point (24 atoms, 36 k-points): 14 s on 4 vCPUs (AMD EPYC).", "Our DFT code, r²SCAN single point (24 atoms, 150 k-points): 9 s on 16 vCPUs (AMD EPYC).", "Our DFT code, r²SCAN single point with band energies, 3 runs (24 atoms, 36 k-points): from 8 s (bands at 50 k-points) to 10 s (bands at 44 k-points) on 16 vCPUs (AMD EPYC), summing to 28 s.", "Our DFT code, HSE06 single point with band energies, 2 runs (24 atoms, 18 k-points): 50 s (bands at 1 k-point) and 61 s (bands at 3 k-points) on 16 vCPUs (Intel Xeon).", "Our DFT code, r²SCAN single point with band energies (24 atoms, 64 k-points, bands at 4 k-points): 25 s on 4 vCPUs (Intel Xeon).", "Our DFT code, r²SCAN DFPT Γ-point phonons, permittivity and Born charges with their ground state (24 atoms, 36 k-points, further k-points of its own for the field's response): 1.8 min on 16 vCPUs (Intel Xeon).", "Our DFT code, r²SCAN DFPT Γ-point phonons with their ground state (24 atoms, 120 k-points): 2.4 min on 16 vCPUs (Intel Xeon).", "pydefect, finite-size charge corrections, 9 runs: 2 to 4 s each on 4 vCPUs (AMD EPYC), summing to 21 s.", "Its runs, timed or not, include those on the perfect crystal, and any on an element, but not those behind its hull of competing phases."]}}